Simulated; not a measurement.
{"formula": "Ca5Al2Sb6", "space_group": "Pbam", "property": "band gap's change with temperature", "method": {"name": "the non-adiabatic theory of Allen, Heine and Cardona, with r²SCAN's electrons and harmonic phonons from displaced atoms in a supercell, and a learned potential's thermal expansion", "program": "VASP 6.6.1, with our DFT code for the Born charges, the electronic permittivity and the expansion's effect on the gap; UPET 0.3.1 for the learned potentials; phonopy 4.13.0 to test the phonons; and our own scripts for the force constants, the longest polar waves, Fröhlich's estimate and the expansion", "known_error": "In our tests on tetrahedral group IV, III–V and II–VI semiconductors, 12 slopes near 300 K were typically 12% off measurement, mostly too gentle, and 15 zero-point shifts 40% off (most against the values in Miglio et al., arXiv:2011.12765), mostly too large in size, but other crystals may err far more: in LiH the method missed nearly all of the gap's measured fall from 0 to 300 K."}, "notes": ["Each shift, and each change of the cell, is from the static crystal, whose atoms are at rest. A band edge's shift is positive upward in energy. The edges' wave vectors are the ground state's, and a real or warm crystal may order its valleys otherwise. Excitons, spin–orbit coupling and the phonons' anharmonicity are left out.", "The thermal expansion is by the quasi-harmonic approximation to first order, in the learned potential PET-OMAD, on a structure that the potential relaxed and DFT didn't. Its strains are put on the cell that is given, and DFT gives their effect on the gap.", "Such potentials' expansions are typically 10 to 20% off measurement, and sometimes far more, and they often err on which axis expands more.", "The phonons were calculated in one supercell, of 78 atoms and with one wave vector for its electrons, and interpolated to a mesh of 6×8×16, with a correction for longer polar waves.", "With Sb, spin–orbit coupling can change an edge and its shift.", "The vibrations are calculated without rVV10, in the cell that was relaxed with it.", "Fröhlich's binding, αħω, is what the field of the polar phonons alone would give a carrier at its band edge, and is only for comparison. Its mass is the square of the mean of √m over directions and over the edge's bands, a polar phonon's energy from the edge.", "A band edge's k is in the reciprocal vectors of the cell that is given.", "The gap at 300 K is the ground state's gap without spin–orbit coupling plus the shift, so it has that gap's error."], "caution": "Some of these results are doubtful; see the notes after them.", "structure": {"cell": {"a": 12.033, "b": 14.018, "c": 4.456}, "sites": [["Ca", "2a", 0, 0, 0], ["Ca", "4g", 0.0922, 0.2477, 0], ["Ca", "4g", 0.1742, 0.513, 0], ["Al", "4h", 0.169, 0.7117, 0.5], ["Sb", "4g", 0.1612, 0.8212, 0], ["Sb", "4h", 0.0241, 0.4002, 0.5], ["Sb", "4h", 0.1562, 0.0939, 0.5]], "relaxed_in": "r²SCAN+rVV10", "starting_structure": "a calculated one from the Materials Project"}, "values": {"slope_at_300_K_meV_per_K": -0.16, "zero_point_shift_meV": -42, "shift_at_300_K_meV": -69, "change_from_0_to_300_K_meV": -27, "band_gap_at_300_K_in_r²SCAN+rVV10_eV": 0.3, "by_vibrations_at_a_fixed_lattice": {"slope_at_300_K_meV_per_K": -0.19, "zero_point_shift_meV": -46, "shift_at_300_K_meV": -81}, "by_thermal_expansion": {"slope_at_300_K_meV_per_K": 0.03, "zero_point_shift_meV": 5, "shift_at_300_K_meV": 13}, "valence_edge_at_a_fixed_lattice": {"at": "the zone-boundary point k = (0, 0.5, 0)", "slope_at_300_K_meV_per_K": 0.02, "zero_point_shift_meV": 16, "shift_at_300_K_meV": 19}, "conduction_edge_at_a_fixed_lattice": {"at": "a point near k = (0, 0.46, 0)", "slope_at_300_K_meV_per_K": -0.16, "zero_point_shift_meV": -31, "shift_at_300_K_meV": -62}, "frohlich_coupling": {"hole": 0.53, "electron": 0.43}, "frohlich_binding_meV": {"hole": 13, "electron": 11}, "frohlich_mass_m_e": {"hole": 0.61, "electron": 0.4}, "mean_electronic_permittivity": 11.8, "mean_static_permittivity": 17.8, "mean_polar_phonon_meV": 25, "mean_phonon_meV": 18, "rms_displacement_along_one_axis_pm": {"Al": {"0 K": 5.6, "300 K": 10.5}, "Ca": {"0 K": 5.5, "300 K": 10.9}, "Sb": {"0 K": 4.0, "300 K": 9.9}}, "volume_change_in_a_learned_potential_percent": {"0 K": 0.52, "300 K": 1.6}, "axes_change_at_300_K_in_a_learned_potential_percent": {"a": 0.96, "b": 0.29, "c": 0.34}}, "measured": ["Measured: band gap 0.5 eV.", "Measured: optical gap 0.65 eV (Ca5Ga2As6 type, optical absorption)."], "ground_state": {"method": "r²SCAN+rVV10", "program": "our DFT code", "energy_above_hull_meV_per_atom": 0, "band_gap_eV": 0.37, "band_gap_with_spin_orbit_eV": 0.31, "magnetic_order": "none"}, "notes_on_the_results": {"notes": ["A second learned potential, PET-MAD, gives its own expansion, likewise of a structure that it relaxed, which moves the gap by +2 meV at 0 K and +3 meV at 300 K, with a slope of +0.003 meV/K.", "Halving that mesh moves the shifts at 0 and 300 K by 12 and 12 meV, and the slope by 0.00 meV/K.", "The gap is narrower than any on which the supercell's one wave vector has been tested, so that may screen the vibrations wrongly.", "In VASP's runs for the vibrations, the gap between the wave vectors of the ground state's edges is 0.37 eV before any shift.", "The remaining notes are on the crystal's structure and ground state.", "The ground state's band edges weren't searched for again with spin–orbit coupling, so its gap with that may be too wide.", "In r²SCAN+rVV10, a gap as narrow as this crystal's is often half the real one, or less."]}, "run_times": {"this_property": ["Our DFT code, r²SCAN single point (26 atoms, 81 k-points): 56 s on 4 vCPUs (Intel Xeon 6975P-C).", "Our DFT code, r²SCAN DFPT permittivity and Born charges with their ground state (26 atoms, 81 k-points, 216-point k-mesh for the density and further k-points of its own for the field's response): 3.6 min on 16 vCPUs (AMD EPYC).", "The learned potential PET-OMAD, relaxation, and quasi-harmonic phonons in supercells (26-atom unit cell): 8.3 min on 4 vCPUs (AMD EPYC).", "Our DFT code, r²SCAN+rVV10 single point, 7 runs (26 atoms, 81 k-points): 18 to 24 s each on 16 vCPUs (AMD EPYC), summing to 2.2 min.", "Our DFT code, r²SCAN+rVV10 single point with band energies, 8 runs (26 atoms): from 14 s (40 k-points, bands at 1 k-point) to 31 s (32 k-points, bands at 23 k-points) on 16 vCPUs (AMD EPYC), summing to 2.9 min.", "The learned potential PET-MAD, relaxation, and quasi-harmonic phonons in supercells (26-atom unit cell): 5.6 min on 4 vCPUs (Intel Xeon)."]}}